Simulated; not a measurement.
{"film": "amorphous Ga–Zn oxide (Ga:Zn = 2:1)", "defect": "an oxygen vacancy", "method": "Plane-wave PAW DFT in VASP 6.6.1, with the potentials In_d, Ga_d_GW, Zn, O and H, at 450 eV, in a periodic amorphous cell of about 72 metal atoms, made self-consistent at the one k-point (¼, ¼, ¼). Each run begins with a rough one in PBEsol, which in a charged cell gives a BRMIX warning, as it starts from neutral atoms. Every run is a single point at a structure that r²SCAN relaxed in our DFT code, in a cell that a learned potential had quenched. A defect's structure is a minimum from a search about one site. It needn't be the lowest there, nor its charge the stable one. The cell has one defect for about 100 O, and a uniform background cancels any charge. Its O are matched to the perfect film's by the least movement, which also names any vacant site, and a distance from the defect is from the nearest of that site and its H. r²SCAN and LAK are meta-GGAs, and HSE06 is a screened hybrid. A quadrupole coupling, as NMR sees it, is C_Q = eQV_zz/h, where V_zz is the largest principal value in size of the electric field gradient at the nucleus, with the atoms at rest and no spin. η is that tensor's asymmetry, from 0 to 1, and near 1 the sign of C_Q means little. Q is 2.85783 for ²H, −25.58 for ¹⁷O, 772 for ¹¹⁵In, 107 for ⁷¹Ga and 122 for ⁶⁷Zn, in mb (Pyykkö, Mol. Phys. 116, 1328, 2018), the last good to 8%. The cores are frozen, so their polarisation is left out. The atoms described are any H, any hydroxyl's O, the nearest metal to any H on metal and, where electrons are trapped, the nearby metal or pair of metals whose spheres gain most s electrons in r²SCAN. Beside an H, those must also match the metals that hold the electrons in our DFT code. If that leaves no O or no metal, the most changed one is added, which is that within 4 Å whose 1s level the defect moves most, up or down. In, Ga and Zn count as bonded to O within 2.65, 2.35 and 2.5 Å, and to H within 2.45, 2.2 and 2.25, and H to O within 1.3.", "film's_making": "The film is modelled by 8 cubic, periodic and stoichiometric cells of 168 atoms, with no surface and no hydrogen of their own. A learned potential cooled each from a melt, at 10 K/ps from 1,900 to 700 K, at no pressure. r²SCAN relaxed the cells to zero pressure, though a cube keeps a shear stress of about 1 GPa, and aged them: it put a vacancy (neutral, and +2) or a proton at each O, or a hydride beside each metal atom, relaxed, undid that and relaxed again, and kept any form that was over 0.04 eV lower with no O–O or metal–metal bond. A wider search can still find lower ones. A sputtered or ALD film isn't made so, and its structure may differ.", "known_errors": "Against PySCF's r²SCAN with all electrons in 11 small molecules, the gradients at In, Ga and Zn were on average 10 to 12% too small with the usual potentials, and 2 to 4% with semicore ones, which free the next s and p shells. With either they were about 4% too small at O, and 3% too large at H. In four cells of amorphous InGaZnO₄, semicore potentials raised In's by 10%, Ga's by 9% and Zn's by 4%. No value here is corrected for that. In five defects' cells with the usual potentials, a cutoff of 600 eV or four k-points moved an element's in r²SCAN by under 1% on average. No larger cell was tried, and no second code has repeated a film.", "lab_check": "Against seven measured couplings of Zn, Ga and O in crystalline oxides and hydroxides, r²SCAN's median miss was 20%, which misses our bar of 15%, LAK's 20% and HSE06's 18%. r²SCAN's were 20 to 26% too small at three Ga, 43% at the one Zn, and up to 17% too large at three O. With semicore potentials, which we tried afterwards, its median miss was 18%. We found none at In or H, or in a film.", "series": "Quadrupole couplings: oxygen vacancies in amorphous Ga–Zn oxide (Ga:Zn = 2:1)", "cell": {"name": "cell 4, site 103", "atoms_with_no_defect": "Ga48 Zn24 O96", "side_Å": 12.8, "film's_density_g/cm³": 5.08}, "charge": "+2", "metals_about_the_vacant_site_in_the_perfect_film": "Ga2Zn", "atoms_within_4_Å_of_the_defect_or_described_below,_by_their_numbers_in_this_cell,_xyz_in_Å": "the vacant site: 0.00 0.00 0.00; Zn 49: 1.14 -1.34 -0.08; O 93: 0.29 -0.45 -1.74; O 138: -1.04 -0.61 1.53; Ga 11: -0.39 1.21 1.71; O 134: 0.49 2.45 0.67; Ga 40: -1.33 0.23 -2.25; O 163: 2.57 -0.26 0.61; Zn 62: -2.66 -1.27 0.55; O 155: -2.50 -0.91 -1.44; O 152: 0.99 0.70 2.83; O 92: -1.68 1.98 -1.81; O 124: 0.90 -2.75 1.41; Ga 6: -0.26 -1.94 2.63; Zn 53: -0.18 3.09 -1.10; O 115: 2.28 -2.14 -1.51; Ga 31: 1.69 -1.05 -2.86; Ga 17: 2.77 0.57 2.21; Zn 70: 3.52 0.37 -0.88; O 81: -3.27 1.49 0.76; O 94: -1.52 2.21 2.80; O 118: 2.85 0.37 -2.70", "nuclei": [{"nucleus": "¹⁷O of atom 138", "is": "the most changed O within 4 Å", "neighbours_(and_how_many_O_each_metal_has)": "Ga at 1.90 Å (4 O), Ga at 1.94 Å (4 O), Zn at 2.00 Å (4 O)", "from_the_defect_Å": 1.95, "in_the_perfect_film": "Ga at 1.83 Å (4 O), Zn at 1.96 Å (4 O), Zn at 2.00 Å (4 O)", "moved_from_there_Å": 0.79, "in_the_perfect_film_in_r²SCAN": {"C_Q_MHz": -3.56, "η": 0.41}, "C_Q_MHz": {"r²SCAN": 5.13, "LAK": 4.85, "HSE06": 5.32}, "η": {"r²SCAN": 0.77, "LAK": 0.82, "HSE06": 0.76}}, {"nucleus": "⁷¹Ga of atom 40", "is": "the most changed metal within 4 Å", "neighbours": "O at 1.82, 1.83, 1.84 and 2.05 Å; nearest metal Ga at 3.01 Å", "from_the_defect_Å": 2.62, "in_the_perfect_film": "O at 1.83, 1.83, 1.84 and 1.88 Å; nearest metal Ga at 3.18 Å", "moved_from_there_Å": 0.81, "in_the_perfect_film_in_r²SCAN": {"C_Q_MHz": 6.2, "η": 0.24}, "C_Q_MHz": {"r²SCAN": 27.2, "LAK": 27.2, "HSE06": 28.0}, "η": {"r²SCAN": 0.24, "LAK": 0.24, "HSE06": 0.24}}], "other_atoms_within_4_Å": {"columns": "the atom (and its neighbours), its distance from the defect in Å, C_Q in MHz in the perfect film in r²SCAN, the same here in r²SCAN, LAK and HSE06, and η here in r²SCAN", "rows": ["Zn 49 (4 O) 1.76 -10.4 11.9 12.2 12.3 0.98", "O 93 (Ga2Zn, was Ga3) 1.82 5.58 5.43 5.08 5.62 0.46", "Ga 11 (4 O) 2.13 13.5 17.6 17.6 18.0 0.60", "O 134 (Ga2Zn) 2.58 5.58 6.34 6.00 6.49 0.88", "O 163 (GaZn2) 2.66 4.06 4.98 4.51 5.16 0.42", "Zn 62 (4 O) 2.99 -17.1 20.2 20.4 -20.5 0.98", "O 155 (Ga2Zn) 3.03 5.56 5.97 5.57 6.16 0.15", "O 152 (Ga3) 3.08 5.93 6.28 6.00 6.44 0.51", "O 92 (GaZn3) 3.17 3.35 3.54 3.38 3.62 0.90", "O 124 (GaZn3) 3.22 1.78 2.45 2.32 2.56 0.40", "Ga 6 (4 O) 3.28 -10.7 -12.7 -12.7 -13.3 0.60", "Zn 53 (4 O) 3.28 8.8 9.0 9.2 9.4 0.25", "O 115 (Ga2Zn) 3.47 5.11 4.25 3.93 4.43 0.54", "Ga 31 (4 O, was 5 O) 3.49 -12.4 -16.1 -16.2 -16.9 0.96", "Ga 17 (4 O) 3.59 -15.9 -19.8 -19.8 -20.8 0.09", "Zn 70 (3 O) 3.65 43.5 48.4 49.4 48.9 0.22", "O 81 (Ga2Zn) 3.67 3.07 2.23 2.07 2.34 0.30", "O 94 (Ga3) 3.88 5.86 4.73 4.37 4.95 0.34", "O 118 (Ga2Zn) 3.94 5.17 3.99 3.76 4.09 0.27"]}, "run_times": ["r²SCAN ground state, with core levels and field gradients, in VASP, 2 runs (167 to 168 atoms): 504 to 762 s each on 16 vCPUs (AMD EPYC, Intel Xeon).", "LAK ground state, with core levels and field gradients, in VASP (167 atoms): 768 s on 16 vCPUs (AMD EPYC).", "HSE06 ground state, with core levels and field gradients, in VASP (167 atoms): 3,621 s on 16 vCPUs (AMD EPYC)."]}